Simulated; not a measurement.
{"formula": "C7H16ClNO4", "space_group": "P2_1", "property": "spin–orbit splittings at the band edges", "method": {"name": "r²SCAN with spin–orbit coupling", "program": "dft", "known_error": "In our tests on 11 semiconductors with no atom heavier than tellurium, r²SCAN's split-off energies were typically 5% under the measured ones (in Carrier and Wei, arXiv:cond-mat/0403409), while its gaps are usually too narrow, and its spin splittings have had only one test against measurement (Sakano et al., arXiv:1205.3005)."}, "notes": ["The bands, and so the gap, were made self-consistent with spin–orbit coupling, with no atom moved.", "Coordinates of k are in the reciprocal axes of the conventional cell.", "The remaining notes are on the crystal's structure and ground state.", "In a crystal of molecules, the gap in r²SCAN+rVV10 was typically 35 to 45% narrower than by G₀W₀ in our tests."], "structure": {"cell": {"a": 6.918, "b": 7.233, "c": 9.313, "beta": 91.79}, "sites": [["C", "2a", 0.0257, 0, 0.3098], ["C", "2a", 0.0583, 0.6871, 0.7336], ["C", "2a", 0.1368, 0.6994, 0.2061], ["C", "2a", 0.2253, 0.0216, 0.3832], ["C", "2a", 0.2708, 0.6799, 0.7754], ["C", "2a", 0.3307, 0.8376, 0.406], ["C", "2a", 0.3408, 0.7337, 0.2654], ["H", "2a", 0.0244, 0.2429, 0.1777], ["H", "2a", 0.0363, 0.7813, 0.6429], ["H", "2a", 0.0984, 0.3597, 0.8646], ["H", "2a", 0.0694, 0.4273, 0.617], ["H", "2a", 0.0512, 0.6218, 0.2822], ["H", "2a", 0.1161, 0.9523, 0.1019], ["H", "2a", 0.1413, 0.6256, 0.1044], ["H", "2a", 0.2489, 0.7531, 0.4812], ["H", "2a", 0.3037, 0.1951, 0.5345], ["H", "2a", 0.3146, 0.1095, 0.3152], ["H", "2a", 0.3206, 0.8182, 0.8049], ["H", "2a", 0.354, 0.6288, 0.6852], ["H", "2a", 0.4261, 0.5669, 0.9339], ["H", "2a", 0.4223, 0.8158, 0.1888], ["H", "2a", 0.4694, 0.0512, 0.7893], ["H", "2a", 0.4824, 0.4388, 0.4478], ["O", "2a", 0.1966, 0.108, 0.5171], ["O", "2a", 0.2936, 0.5578, 0.8949], ["O", "2a", 0.4348, 0.5604, 0.2857], ["O", "2a", 0.4787, 0.3684, 0.538], ["N", "2a", 0.0395, 0.8797, 0.1789], ["Cl", "2a", 0.293, 0.1091, 0.9714]], "relaxed_in": "r²SCAN+rVV10", "starting_structure": "a measured one from the Crystallography Open Database"}, "values": {"r²SCAN_gap_without_the_coupling_eV": 6.12, "r²SCAN_gap_with_the_coupling_eV": 6.12, "valence_top_at": "near k = (0.46, 0.42, 0.29)", "conduction_bottom_at": "zone-boundary point k = (0.5, 0, −0.5)", "valence_spin_splitting_meV": 5, "conduction_spin_splitting_meV": 0, "conduction_spin_splitting_coefficient_α_eV_Å": "under 0.05"}, "ground_state": {"method": "r²SCAN+rVV10", "program": "dft", "energy_above_hull_meV_per_atom": 153, "magnetic_order": "none"}, "notes_on_the_results": {"notes": ["Without the coupling, neither edge is a threefold level that lies clear of the other bands, so no split-off energy is given.", "Spins at the valence edge: the band's two branches lie 5.3 meV apart. The edge lies 0.164 Å⁻¹ from the zone-boundary point k = (0.5, 0.5, −0.5), where time reversal makes them meet, and 3.1 meV higher than the band there. Near that point they part by 2αk, with α of 0.13 eV Å along [0 1 0] and next to nothing across it. But the edge lies in a direction in which they part far less, so it has been moved by something else, and no linear coefficient describes it.", "Spins at the conduction edge: the band's two branches lie within 1 meV of each other. Near the zone-boundary point k = (0.5, 0, −0.5) they have no splitting that is linear in k, or one with a coefficient under 0.05 eV Å. The fit gives about 0.007, which is too small to be resolved here."]}, "run_times": {"this_property": ["r²SCAN single point, 2 runs (58 atoms): 14 s (24 k-points) and 57 s (100 k-points) on 16 vCPUs (Intel Xeon).", "r²SCAN single point with band energies, 3 runs (58 atoms, 24 k-points): from 16 s (bands at 70 k-points) to 27 s (bands at 39 k-points) on 16 vCPUs, summing to 59 s.", "r²SCAN+SOC single point with band energies (58 atoms, 24 k-points, with a search for the band edges over many further k-points): 69 s on 16 vCPUs (AMD EPYC).", "Together these used 53 vCPU-minutes."]}}